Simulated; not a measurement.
{"series": "CH₄ through sheets with no defect", "what_changes": "the sheet", "about": "These values are gathered from the members' own records, and the series may have further members that aren't given here. A pair of members is compared in the methods that have both. The methods disagree on it if two put it in opposite orders, each by more than any stated margin, and it's otherwise too close to tell if one is within that margin. Signs are counted likewise. A percentage is null where the mean size is within the margin. Agreement between methods doesn't show that they're right.", "quantities": [{"quantity": "the lowest unbonded minimum that was found at the opening before any hump of the way through, from above, over the free gas and the empty sheet (negative where it binds), in eV", "methods_and_checks": ["Plane-wave PAW DFT in VASP 6.6.1, on a neutral, free-standing sheet. r²SCAN+rVV10 (in TaS₂ and NbS₂, rev-vdW-DF2) relaxed the minima and paths, which the learned potential PET-MAD-S 1.6 proposed, and the other functionals are single points at its structures. Energies are static, with no zero-point terms. This kind missed four of its five marks against measurements, in r²SCAN+rVV10, one of them only for want of two rates. The barriers out of bilayer silica's cage for Ar, Kr and Xe are 1% under, 11% over and 22% over those that we infer from release temperatures on Ru (Zhong et al., Adv. Funct. Mater. 29, 1806583), so their rise from Ar to Xe is 57% too steep. Ten wells on graphene are 19% deeper in all than values scaled from graphite's, and neon's twice as deep. Three wells' heights are within 4%. Of twelve measured limits on rates through perfect sheets, ten are met, and for two we have no rate. We found no measured barrier for a known vacancy, boundary or hole, so those are unchecked. The search can miss a lower path or minimum. Eight random cases were searched again, harder and from another seed: seven gave the same within 2 meV, and one a top 16% higher. In cells 1.8 times as large, three cases on graphene and h-BN had tops and wells within 7%. The other functionals are at the main one's lattice constant, so part of their spread is strain. In graphene and h-BN, RPBE gains about 0.8 eV for each Å by which the sheet's bonds lengthen in all, which can be most of a low barrier, and rev-vdW-DF2 a third of that. On the chalcogenides that turns the relaxations' noise into up to 0.01 eV, or all of helium's well. "], "members": [{"member": "graphene", "r²SCAN+rVV10": -0.137, "HSE06+D3(BJ)": -0.144, "rev-vdW-DF2": -0.136, "RPBE+D3(0)": -0.141}, {"member": "hexagonal bilayer SiO₂", "r²SCAN+rVV10": -0.131, "HSE06+D3(BJ)": -0.139, "rev-vdW-DF2": -0.113, "RPBE+D3(0)": -0.131}], "agreement": {"margin": 0.02, "all methods": {"on_each_member's_sign": {"agree": 2, "disagree": 0}, "on_each_pair's_order": {"agree": 0, "disagree": 0, "too_close_to_tell": 1}}, "HSE06+D3(BJ) against r²SCAN+rVV10": {"on_each_member's_sign": {"agree": 2, "disagree": 0}, "on_each_pair's_order": {"agree": 0, "disagree": 0, "too_close_to_tell": 1}, "mean_difference": -0.0075, "mean_absolute_difference_as_percent_of_the_mean_size": 5.6, "mean_absolute_difference_in_changes_between_members_as_percent_of_their_mean_size": null}, "rev-vdW-DF2 against r²SCAN+rVV10": {"on_each_member's_sign": {"agree": 2, "disagree": 0}, "on_each_pair's_order": {"agree": 0, "disagree": 0, "too_close_to_tell": 1}, "mean_difference": 0.0095, "mean_absolute_difference_as_percent_of_the_mean_size": 7.1, "mean_absolute_difference_in_changes_between_members_as_percent_of_their_mean_size": null}, "RPBE+D3(0) against r²SCAN+rVV10": {"on_each_member's_sign": {"agree": 2, "disagree": 0}, "on_each_pair's_order": {"agree": 0, "disagree": 0, "too_close_to_tell": 1}, "mean_difference": -0.002, "mean_absolute_difference_as_percent_of_the_mean_size": 1.5, "mean_absolute_difference_in_changes_between_members_as_percent_of_their_mean_size": null}}}]}